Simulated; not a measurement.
{"formula": "La6CSe3S2", "space_group": "C2/m", "property": "orbital make-up of the electronic states", "method": {"name": "r²SCAN+rVV10, with Löwdin's projections of the states", "program": "our DFT code", "known_error": "In our tests on 61 crystals, our DFT code and VASP agreed within 0.05 eV on a centre and 1 point on a share nine times in ten, but another choice of orbitals often changes a share by 10 to 60% of itself, and typically moves a centre by 0.1 eV, or by 0.3 for an early metal's d and 0.7 for a metal's p."}, "notes": ["Our DFT code projects the states on free atoms' orbitals, made orthogonal by Löwdin's method, and our own script averages over energy, so counts and shares are approximate.", "A shell's centre is the mean energy of the middle 80% of its filled states, over all its element's atoms, and its marks are the means around their 10% and 90% points. Its count includes its share of the bonds, so a formally empty shell has one too.", "Energies are from the Fermi level, and states are counted down to −12 eV, or −17 for La 5d, C 2p, Se 4p and S 3p. A shell may have gaps between its marks, so its centre is a mean and needn't be a level. Weight in a distant band can pull a mark far out, and the centre too.", "Densities of states are of both spins, and are converged to about 5%, except beside narrow peaks and in dips. Those at the Fermi level are averaged over about 0.1 eV, so beside a steep edge they take in its tail.", "The rest of the states lies in shells that aren't named, such as most elements' outer s, or in no orbital, as between the atoms. Most metals' empty p shells aren't projected on, so their neighbours' counts and shares take in part of that weight.", "The d shell of La is wide enough to take in part of the neighbours' states, so its weight in the filled states and at the Fermi level can be too high.", "The f shell of La is empty in the free atom, so its count is mixed in from other states, and its weight in the filled states and at the Fermi level depends much on the projection.", "These states are calculated without spin–orbit coupling, which would split Se 4p."], "values": {"filled_shells": {"La 5d": {"electrons_per_atom": 2.0, "centre_eV": null, "lower_mark_eV": null, "upper_mark_eV": -0.3}, "La 4f": {"electrons_per_atom": 0.2, "centre_eV": -2.42, "lower_mark_eV": -4.7, "upper_mark_eV": -0.2}, "C 2p": {"electrons_per_atom": 3.1, "centre_eV": -1.72, "lower_mark_eV": -1.9, "upper_mark_eV": -1.6}, "Se 4p": {"electrons_per_atom": 4.5, "centre_eV": -4.01, "lower_mark_eV": -5.0, "upper_mark_eV": -3.3}, "S 3p": {"electrons_per_atom": 4.5, "centre_eV": -4.61, "lower_mark_eV": -5.3, "upper_mark_eV": -3.7}}, "states_at_the_fermi_level_per_eV_per_atom": 0.4, "mean_states_per_eV_per_atom_in_ranges_from_the_fermi_level": {"−1.5 to 0 eV": 0.22, "−0.3 to 0 eV": 0.42, "0 to 0.3 eV": 0.43, "0 to 1.5 eV": 0.67}, "shares_at_the_fermi_level_percent": {"La 5d": 75, "La 4f": 13, "Se 4p": 4, "C 2p": 2, "S 3p": 2, "the rest": 4}, "states_at_the_fermi_level_per_eV_per_atom_of_its_element": {"La 5d": 0.6, "La 4f": 0.11, "C 2p": 0.081, "Se 4p": 0.063, "S 3p": 0.04}}, "structure": {"cell": {"a": 7.211, "b": 12.483, "c": 7.345, "beta": 109.1}, "sites": [["La", "4i", 0.2369, 0, 0.7755], ["La", "8j", 0.2297, 0.156, 0.2213], ["C", "2a", 0, 0, 0], ["Se", "2d", 0, 0.5, 0.5], ["Se", "4h", 0, 0.1723, 0.5], ["S", "4g", 0, 0.3341, 0]], "relaxed_in": "r²SCAN+rVV10", "starting_structure": "a calculated one from the Alexandria database"}, "ground_state": {"method": "r²SCAN+rVV10", "program": "our DFT code", "energy_above_hull_meV_per_atom": 0, "magnetic_order": "none"}, "notes_on_the_results": {"notes": ["Part of La 5d lies far down, among the s bands, which pull its lower mark down to −9.1 eV, and can pull its centre too, which comes out at −3.12 eV, so neither is given as a value.", "Within 1.5 eV of the Fermi level the density of states, per eV and atom and averaged over about 0.1 eV, is highest (1.19) at the upper end of that range. Unaveraged, it is under 0.002, as in a gap or a very light band, from about −1.57 to −1.37 eV."]}, "run_times": {"this_property": ["Our DFT code, r²SCAN+rVV10 single point with density of states (12 atoms, 180 k-points, 1,210-point k-mesh for the density of states): 60 s on 16 vCPUs (AMD EPYC)."]}}